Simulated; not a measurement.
{"formula": "Ca3Au2Zn2As4", "space_group": "P-3m1", "property": "optical response and colour of a metal", "method": {"name": "r²SCAN", "program": "dft", "known_error": "In our tests on 21 metals, its reflectance near 633 nm missed the measured one by 4 percentage points in the median, but by 19 to 28 in copper, TiN and AuAl₂, and in an earlier test by 38 in VN."}, "notes": ["The spectrum is that of independent particles, without local fields or spin–orbit coupling. The free electrons' damping isn't calculated, but taken as 0.1 eV. The transitions between bands are smeared by 0.1 eV, and their lifetimes, which would smooth peaks and dips, are left out.", "A reflectance is a flat surface's at normal incidence, and the colour is that of its mirror reflection in daylight. They and ε are means over polarisations. The film is free-standing and has that mean ε, and the sunlight is AM1.5G. The sphere is far smaller than the wavelength, and a value for a range is a mean over photon energy."], "caution": "Some of these results are doubtful; see the notes after them.", "values": {"unscreened_plasma_energy_of_free_electrons_eV": null, "polarisation_of_plasmon_and_onset": "none, as they are those of the mean ε", "lowest_plasmon_eV": null, "interband_onset_eV": null, "reflectance_percent": {"450 nm": 44, "550 nm": 45, "633 nm": 39, "650 nm": 37}, "permittivity_at_633_nm": {"ε1": 17, "ε2": 4.3}, "interband_ε2": {"0.5 eV": 7.7, "0.75 eV": 9.9, "1 eV": 6.0, "1.25 eV": 4.0, "1.5 eV": 3.6, "2 eV": 5.0, "3 eV": 15, "5 eV": 8.0}, "colour_CIELAB": {"L*": 72, "a*": -5, "b*": -1, "C*": 5}, "sunlight_absorbed_by_an_opaque_piece_percent": 62, "daylight_through_a_10_nm_film_percent": 30, "width_of_hyperbolic_range_eV": 0.0, "absorption_of_a_small_sphere_in_water_um2_per_um3": {"400 to 700 nm": 7.6, "700 to 1350 nm": 2.5}, "mean_interband_ε2_from_800_to_2500_nm": 6.0}, "structure": {"cell": {"a": 4.332, "c": 14.865}, "sites": [["Ca", "1a", 0, 0, 0], ["Ca", "2c", 0, 0, 0.2714], ["Au", "2d", "1/3", "2/3", 0.1365], ["Zn", "2d", "1/3", "2/3", 0.5621], ["As", "2d", "1/3", "2/3", 0.3901], ["As", "2d", "1/3", "2/3", 0.8646]], "relaxed_in": "r²SCAN", "starting_structure": "a calculated one, made by putting other elements into a structure from the Materials Project or the Crystallography Open Database and relaxing it with the learned potential PET-OMat"}, "ground_state": {"method": "r²SCAN", "program": "dft", "energy_above_hull_meV_per_atom": 22, "magnetic_order": "none"}, "notes_on_the_results": {"notes": ["In this method it is a semimetal, whose few free carriers depend on how the Fermi level is smeared. Their plasma energy comes out about 1.3 eV (1.6 across c and 0.1 along c), which is too rough to count as a value, and the plasmon gets none either.", "Up to 8 eV, the mean ε₂ of the transitions between bands has local peaks of 10 at 0.8 eV, 17 at 2.5 eV and 17 at 3.6 eV. It is already over 1 at 0.3 eV, the lowest energy that is looked at, so no onset is given.", "The absorption of a small sphere of it in water has no strong, clear peak between 0.5 and 5 eV, but rises to 55 μm² per μm³ by 5 eV. The sphere's plasmon needs ε₁ near −3.5 and a small ε₂.", "From 4.49 eV to 5.70 eV, ε₁ is negative for one polarisation and positive for another, and that is the widest of several such stretches. But to count as hyperbolic it has to be larger in size than ε₂ in both, and no such range is 0.05 eV wide. Within that stretch it comes nearest at 5.53 eV, where ε is −2.5 + 7.2i across c and 3.5 + 9.7i along c.", "The remaining notes are on the crystal's structure and ground state.", "The ground state's bands, in r²SCAN, touch or overlap only slightly, and that functional can close a real gap."]}, "run_times": {"this_property": ["r²SCAN single point with independent-particle optics (11 atoms, 300 k-points, 161 bands, k·p interpolation between the k-points): 94 s on 4 vCPUs (AMD EPYC)."]}}